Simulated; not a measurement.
{"formula": "LaPdSb2", "space_group": "P4/nmm", "property": "vacancy", "of": {"defect": "Sb vacancy", "site": ["Sb", "2b", 0.75, 0.25, 0.5], "charge": 0}, "method": {"name": "r²SCAN+rVV10 supercell, relaxed in a fixed cell", "program": "dft", "known_error": "In 25 pure metals the vacancy's energy was 0.3 eV from the measured one on average and up to 1.1 eV off; no alloy or metallic compound was checked, and of magnetic compounds only two oxides, whose O vacancies were 0.3 and 0.9 eV too high."}, "notes": ["It is in a supercell of 48 atoms that repeats every 10.1 Å.", "In the compound the chemical potential of Sb is at most its element's, and wherever it is lower, the vacancy costs less by as much.", "An element's sites are numbered in the order in which the structure lists them.", "The values leave out spin–orbit coupling."], "values": {"formation_energy_with_its_atom_put_in_its_element_eV": 1.4, "the_same_with_no_atom_moved_eV": 1.52, "element_as": "rhombohedral Sb (space group R-3m)", "change_of_net_moment_muB": 0.0}, "structure": {"origin_choice": 2, "cell": {"a": 4.502, "c": 10.105}, "sites": [["La", "2c", 0.25, 0.25, 0.2492], ["Pd", "2a", 0.75, 0.25, 0], ["Sb", "2b", 0.75, 0.25, 0.5], ["Sb", "2c", 0.25, 0.25, 0.8557]], "relaxed_in": "r²SCAN+rVV10", "starting_structure": "a calculated one from the Materials Project"}, "ground_state": {"method": "r²SCAN+rVV10", "program": "dft", "energy_above_hull_meV_per_atom": 10, "magnetic_order": "none"}, "notes_on_the_results": {"notes": ["Of the sites that DFT relaxed, the cheapest is Sb1.", "Relaxing moves the nearest atoms: 4 Sb by 0.01 Å outwards on average; 4 La by 0.04 Å outwards on average.", "One Pd lies 8.7 Å away, about as far as the supercell reaches, yet its bond to one Pd, which is 6.8 Å from the defect, goes from 3.21 to 3.34 Å. So the distortion may be that of the defect and its copies together, and a lone one's may differ. A learned potential (PET-OMat) gave DFT its first guesses, and found no other low minimum by pushing the atoms around this vacancy. Also relaxed: Sb2, 0.93 eV higher (its largest move is Pd's 0.33 Å). That comparison is only on the relaxation's coarser k-points."]}, "run_times": {"this_property": ["The learned potential PET-OMat, relaxations of a supercell with a vacancy (47 atoms, 2 defect positions): 29 s on 16 vCPUs (Intel Xeon).", "r²SCAN+rVV10 relaxation in a fixed cell, 4 runs (18 k-points): from 57 s (47 atoms, 5 steps) to 2.7 min (47 atoms, 6 steps) on 16 vCPUs, summing to 7.5 min.", "r²SCAN+rVV10 single point, 10 runs: from 52 s (47 atoms, 18 k-points, spin-polarised) to 7.7 min (47 atoms, 120 k-points) on 16 vCPUs, summing to 24 min.", "r²SCAN+rVV10 single point, 2 runs (8 atoms): 14 s (108 k-points) and 2.9 min (720 k-points) on 4 vCPUs (Intel Xeon).", "Together these used 8.8 vCPU-hours.", "Its runs, timed or not, include those on the perfect crystal, but not any shared ones behind its element's energy."]}}